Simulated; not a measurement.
{"material": "amorphous SiO₂/largely crystalline HfO₂ with an oxide layer of 75% Po and 25% Ra", "family": "dipole layers between amorphous silica and largely crystalline hafnia", "design": {"dopant": "Ra", "codopant": "Po", "share": 75}, "added_cations_1e14_per_cm2": {"Po": 5.44, "Ra": 1.81}, "method": "Learned potentials made this structure. NEP89 quenched the two films, and PET-MAD relaxed them, and then, with every mass set to 25 u, melted the middle of the stack at 5000 K, held it at 3200 K for 4.5 ps, cooled it to 1400 K in 9 ps and then to 100 K, and relaxed it. r²SCAN at 500 eV (PAW, Γ point, dipole correction) then relaxed it for up to 12 steps, towards 0.12 eV/Å. Atoms tagged 0 stayed where the potentials put them, and those tagged 2 moved as one body. The undoped stacks' and crystalline oxides' values were calculated beforehand in the DFT code, with the same PAW files. A threshold shift is the vacuum step of a blank, which is the same stack with a layer of HfO₂, less this stack's.", "check_against_measurements": "This method missed its check: for six elements, differences between mean shifts were 0.32 V off, where 0.25 was allowed and predicting no change gives 0.44. That supports a large change's direction, and not its size. The other quantities are unchecked. No measured shift was compared for Po. No measured shift was compared for Ra.", "limits": "There is no silicon channel, gate metal or fixed charge, and the layer was put at the interface by hand. The potentials have no explicit long-range electrostatics. PET-MAD's energies favour large dipoles more than r²SCAN's do, so it probably exaggerates differences between layers. The slab's free faces can set its gap. The melt's height is fixed by an assumed volume for each oxide, which the added thickness mostly repeats.", "note": "This is one small glass. Its step scatters from glass to glass by 0.6 to 1.2 V, depending on the layer, so only the mean of many is a prediction. A state's shares are as the DFT code divides it among the atoms, and another division would give other shares.", "zero_of_the_shifts": "The blank only adds HfO₂ to HfO₂, which should shift nothing, yet its vacuum step lies 0.26 ± 0.05 V from that of the stack with no layer, for an unknown cause. So the zero of these shifts is unsure by about that much, and those from the blank were mostly more negative than the measured ones.", "threshold_shift_of_all_cells_V": {"mean": -1.266, "standard_error": 0.074, "cells": 126, "mean_from_the_stack_with_no_layer": -0.997}, "r2SCAN": {"vacuum_step_hafnia_less_silica_eV": -1.313, "slab_gap_eV": 0.483, "highest_filled_state_shares": {"O": 0.95, "Si": 0.05, "Hf": 0.0, "Ra": 0.0, "Po": 0.0}, "lowest_empty_state_shares": {"O": 0.46, "Si": 0.03, "Hf": 0.01, "Ra": 0.0, "Po": 0.5}, "threshold_shift_V": 0.517, "largest_force_left_eV_per_angstrom": 1.367, "dopants": {"Po": {"effective_coordination_number": 3.35, "oxygen_bond_angstrom": 2.041, "share_of_its_oxygens_on_Si": 0.45, "share_of_its_oxygens_on_Hf": 0.5}, "Ra": {"effective_coordination_number": 6.73, "oxygen_bond_angstrom": 2.887, "share_of_its_oxygens_on_Si": 0.0, "share_of_its_oxygens_on_Hf": 1.0}}, "Si_O_Si_bridges": 42, "oxygens_on_one_Si": 12, "O_O_bonds": 0}, "structure_from_the_learned_potentials": {"cell_angstrom": [10.5, 10.5, 30.0], "elements": "O Si O O Si O O O Si O O O Si Si O O Si O O Si Si Si O O O O O O O Si Si O O Si O Si Si O Si O O O O O O O Si O O Si O Si O Si O Si O O O Si O O O Si O O Si Si O O O O O O Hf O O Hf O Hf O Hf O O Hf O O O O O O Hf O O Hf Hf O O Hf O Hf O O O O O O Hf Hf Hf O Hf O Hf Hf O Hf O O O O Hf O O O Hf Hf O O Hf O O O Hf O O Hf O O O Hf O O O O Ra Po O Po O Po O O Ra O O Po O Po O O O O O Po O", "tags": "1110100111100111100000000110110111001101000010001111101001101001000010112221222212112121221121211111221121111122211211221122122112221211122212211111111111111111111111", "positions_angstrom": [[2.159, 9.32, 11.136], [0.572, 9.152, 11.524], [6.03, 6.241, 9.195], [5.727, 4.44, 7.44], [3.725, 8.864, 11.357], [9.86, 3.636, 6.04], [4.069, 10.345, 7.779], [7.737, 8.005, 10.661], [3.738, 2.604, 12.923], [6.68, 3.766, 9.804], [4.866, 10.026, 11.461], [3.89, 1.062, 5.436], [5.192, 7.603, 6.224], [5.7, 0.843, 11.092], [2.712, 3.36, 10.442], [3.337, 5.604, 9.321], [2.245, 4.916, 10.299], [2.062, 2.992, 5.789], [9.553, 6.292, 6.198], [6.739, 4.906, 8.598], [4.602, 10.347, 6.234], [10.162, 10.208, 6.666], [0.714, 2.523, 7.977], [4.682, 3.587, 5.352], [3.867, 2.398, 7.695], [0.217, 10.11, 12.786], [2.47, 1.632, 12.32], [0.279, 1.008, 5.869], [9.284, 2.792, 9.493], [8.642, 8.718, 9.484], [3.622, 2.554, 6.075], [0.617, 4.68, 10.272], [4.911, 2.07, 11.874], [7.939, 6.586, 11.393], [6.201, 0.14, 6.401], [4.479, 6.776, 9.068], [3.871, 7.666, 14.313], [0.653, 1.431, 10.416], [4.22, 1.172, 8.721], [3.072, 0.929, 9.806], [7.399, 4.626, 5.464], [4.439, 8.884, 5.526], [8.222, 4.952, 7.911], [5.248, 6.187, 5.43], [5.614, 1.198, 9.508], [1.017, 6.368, 7.906], [5.783, 4.693, 5.848], [9.318, 7.638, 8.534], [3.139, 6.169, 14.259], [3.114, 5.05, 13.115], [3.844, 1.9, 14.376], [2.189, 1.855, 10.737], [1.436, 0.263, 15.599], [8.778, 4.847, 6.365], [4.207, 7.905, 10.175], [7.301, 9.563, 6.904], [8.658, 9.953, 6.125], [2.529, 5.658, 11.747], [0.523, 7.586, 12.0], [10.303, 7.266, 7.29], [7.198, 1.092, 11.569], [10.142, 0.188, 8.22], [4.367, 7.405, 7.595], [9.586, 4.163, 10.395], [7.586, 9.566, 8.507], [0.325, 8.695, 6.636], [10.347, 1.604, 8.988], [0.586, 2.57, 6.361], [8.97, 3.66, 11.873], [6.732, 8.081, 6.502], [9.875, 9.385, 10.412], [3.912, 8.13, 12.784], [8.76, 9.424, 22.633], [5.261, 6.701, 22.832], [1.762, 8.175, 24.218], [4.08, 1.032, 16.976], [3.503, 1.779, 24.642], [0.007, 0.339, 23.112], [5.254, 4.172, 22.636], [0.008, 5.588, 23.119], [1.682, 2.932, 16.425], [5.263, 8.174, 24.223], [3.408, 5.09, 21.052], [8.607, 4.75, 18.836], [7.009, 0.337, 23.119], [4.794, 0.14, 19.61], [7.006, 1.777, 24.647], [6.943, 3.093, 20.578], [0.011, 9.47, 24.585], [1.759, 6.7, 22.83], [4.733, 3.063, 19.313], [8.813, 3.922, 20.572], [1.757, 1.451, 22.826], [5.07, 6.31, 19.263], [8.755, 2.924, 24.223], [9.859, 8.724, 16.959], [1.306, 8.763, 17.61], [2.064, 4.23, 18.817], [2.734, 9.833, 16.752], [7.993, 9.215, 16.259], [1.755, 2.923, 24.22], [7.014, 9.47, 24.596], [10.328, 2.7, 20.071], [6.875, 1.672, 17.684], [3.51, 7.031, 24.642], [1.954, 0.842, 18.226], [2.622, 1.924, 20.525], [6.18, 1.545, 19.545], [3.101, 2.736, 17.92], [1.856, 0.173, 20.067], [0.007, 1.776, 24.643], [3.508, 5.588, 23.117], [8.76, 6.701, 22.831], [1.688, 1.998, 14.758], [1.582, 3.649, 20.632], [8.758, 1.454, 22.83], [7.939, 6.668, 19.127], [9.485, 7.079, 17.783], [3.513, 9.473, 24.594], [0.012, 7.028, 24.646], [0.046, 5.111, 21.044], [8.745, 9.546, 20.358], [5.266, 9.422, 22.637], [5.259, 1.45, 22.833], [4.375, 8.436, 17.763], [8.762, 8.174, 24.22], [7.008, 5.586, 23.12], [5.534, 10.31, 15.157], [10.29, 2.226, 14.194], [3.508, 0.337, 23.116], [6.998, 4.219, 24.597], [1.765, 9.422, 22.633], [9.364, 10.012, 18.475], [5.255, 2.925, 24.222], [6.921, 8.464, 19.66], [5.344, 7.439, 14.993], [4.906, 8.718, 19.701], [8.749, 4.174, 22.639], [7.012, 7.027, 24.648], [1.755, 4.172, 22.636], [5.289, 4.612, 20.476], [0.0, 4.219, 24.593], [3.504, 4.222, 24.594], [8.579, 6.826, 12.903], [2.916, 8.973, 20.227], [9.697, 2.061, 17.476], [7.061, 9.213, 14.538], [2.97, 8.549, 15.258], [6.751, 3.74, 11.818], [7.122, 5.617, 20.925], [10.452, 6.633, 13.675], [8.754, 5.595, 10.38], [4.494, 4.167, 12.876], [1.307, 6.922, 19.53], [0.043, 10.497, 20.919], [6.574, 5.806, 11.832], [5.578, 1.901, 15.93], [4.502, 3.589, 16.696], [4.976, 6.484, 17.093], [2.288, 3.725, 13.524], [10.217, 8.059, 14.968], [8.153, 0.544, 14.249], [9.31, 7.654, 20.271], [7.276, 0.398, 20.864], [9.322, 1.188, 12.726], [6.907, 6.62, 17.271]]}, "structure_after_r2SCAN": {"cell_angstrom": [10.5, 10.5, 30.0], "elements": "O Si O O Si O O O Si O O O Si Si O O Si O O Si Si Si O O O O O O O Si Si O O Si O Si Si O Si O O O O O O O Si O O Si O Si O Si O Si O O O Si O O O Si O O Si Si O O O O O O Hf O O Hf O Hf O Hf O O Hf O O O O O O Hf O O Hf Hf O O Hf O Hf O O O O O O Hf Hf Hf O Hf O Hf Hf O Hf O O O O Hf O O O Hf Hf O O Hf O O O Hf O O Hf O O O Hf O O O O Ra Po O Po O Po O O Ra O O Po O Po O O O O O Po O", "tags": "1110100111100111100000000110110111001101000010001111101001101001000010112221222212112121221121211111221121111122211211221122122112221211122212211111111111111111111111", "positions_angstrom": [[2.139, 9.3, 11.097], [0.572, 9.203, 11.558], [6.034, 6.233, 9.216], [5.727, 4.44, 7.44], [3.685, 8.819, 11.379], [9.86, 3.636, 6.04], [4.069, 10.345, 7.779], [7.742, 7.986, 10.686], [3.774, 2.404, 12.936], [6.637, 3.74, 9.778], [4.859, 9.953, 11.461], [3.89, 1.062, 5.436], [5.192, 7.603, 6.224], [5.732, 0.745, 11.124], [2.605, 3.434, 10.136], [3.353, 5.624, 9.251], [2.074, 4.993, 10.037], [2.062, 2.992, 5.789], [9.553, 6.292, 6.198], [6.739, 4.906, 8.598], [4.602, 10.347, 6.234], [10.162, 10.208, 6.666], [0.714, 2.523, 7.977], [4.682, 3.587, 5.352], [3.867, 2.398, 7.695], [0.27, 10.241, 12.767], [2.407, 1.887, 12.218], [0.279, 1.008, 5.869], [9.183, 2.712, 9.426], [8.641, 8.701, 9.488], [3.622, 2.554, 6.075], [0.462, 4.615, 10.073], [5.051, 1.902, 12.12], [7.913, 6.549, 11.394], [6.201, 0.14, 6.401], [4.479, 6.776, 9.068], [3.504, 7.558, 14.314], [0.631, 1.454, 10.406], [4.22, 1.172, 8.721], [3.071, 0.956, 9.818], [7.399, 4.626, 5.464], [4.439, 8.884, 5.526], [8.222, 4.952, 7.911], [5.248, 6.187, 5.43], [5.577, 1.224, 9.573], [1.017, 6.368, 7.906], [5.783, 4.693, 5.848], [9.318, 7.638, 8.534], [2.754, 6.12, 14.083], [2.527, 4.922, 13.001], [3.5, 2.109, 14.496], [2.149, 1.982, 10.611], [1.304, 0.382, 15.423], [8.778, 4.847, 6.365], [4.219, 7.859, 10.223], [7.301, 9.563, 6.904], [8.658, 9.953, 6.125], [2.216, 5.623, 11.566], [0.513, 7.718, 12.26], [10.303, 7.266, 7.29], [7.258, 0.97, 11.511], [10.142, 0.188, 8.22], [4.367, 7.405, 7.595], [9.475, 4.117, 10.276], [7.586, 9.566, 8.507], [0.325, 8.695, 6.636], [10.347, 1.604, 8.988], [0.586, 2.57, 6.361], [8.855, 3.602, 11.779], [6.732, 8.081, 6.502], [9.855, 9.362, 10.457], [3.788, 8.168, 12.851], [8.194, 9.153, 22.836], [4.695, 6.43, 23.035], [1.196, 7.904, 24.421], [3.648, 0.769, 17.109], [2.937, 1.509, 24.844], [-0.558, 0.068, 23.314], [4.688, 3.901, 22.838], [-0.558, 5.317, 23.322], [1.273, 2.945, 16.626], [4.697, 7.904, 24.425], [2.847, 4.807, 21.243], [8.115, 4.488, 19.0], [6.443, 0.066, 23.322], [4.266, -0.151, 19.716], [6.441, 1.506, 24.85], [6.384, 2.831, 20.775], [-0.555, 9.2, 24.788], [1.193, 6.43, 23.033], [4.133, 2.736, 19.594], [8.247, 3.695, 20.781], [1.191, 1.18, 23.029], [4.419, 6.019, 19.348], [8.189, 2.653, 24.426], [9.183, 8.598, 17.164], [0.699, 8.658, 17.504], [1.435, 3.803, 19.103], [2.172, 9.725, 16.681], [7.327, 9.17, 16.474], [1.189, 2.652, 24.422], [6.448, 9.2, 24.798], [9.694, 2.374, 20.348], [6.395, 1.47, 17.946], [2.944, 6.76, 24.844], [1.38, 0.632, 18.264], [1.973, 1.475, 20.665], [5.636, 1.267, 19.783], [2.571, 2.409, 18.176], [1.185, -0.211, 20.097], [-0.559, 1.505, 24.846], [2.943, 5.317, 23.32], [8.194, 6.431, 23.034], [1.36, 2.298, 14.841], [0.969, 3.243, 20.921], [8.192, 1.183, 23.032], [7.39, 6.4, 19.258], [8.891, 6.884, 17.861], [2.947, 9.202, 24.796], [-0.554, 6.758, 24.849], [-0.493, 4.81, 21.228], [8.183, 9.247, 20.595], [4.7, 9.151, 22.84], [4.693, 1.179, 23.036], [3.847, 8.203, 17.784], [8.196, 7.904, 24.422], [6.442, 5.316, 23.323], [5.212, 10.387, 14.967], [9.85, 2.162, 14.406], [2.942, 0.066, 23.319], [6.432, 3.948, 24.799], [1.199, 9.151, 22.835], [8.834, 9.821, 18.728], [4.689, 2.654, 24.424], [6.334, 8.162, 19.791], [4.889, 7.314, 15.134], [4.301, 8.441, 19.73], [8.183, 3.903, 22.841], [6.446, 6.756, 24.85], [1.189, 3.901, 22.839], [4.7, 4.348, 20.667], [-0.566, 3.948, 24.795], [2.938, 3.951, 24.796], [8.612, 6.655, 12.883], [2.307, 8.644, 20.231], [9.284, 2.052, 17.655], [6.627, 9.084, 14.668], [2.45, 8.366, 15.198], [6.79, 3.738, 11.752], [6.548, 5.358, 21.061], [10.317, 6.875, 13.888], [8.622, 5.541, 10.327], [3.903, 4.029, 12.777], [0.735, 6.519, 19.545], [-0.526, 10.168, 21.125], [6.548, 5.758, 11.876], [5.173, 1.806, 16.226], [4.041, 3.386, 17.036], [4.439, 6.237, 17.182], [1.406, 3.976, 13.676], [9.513, 8.224, 15.031], [8.022, 0.147, 14.244], [8.755, 7.36, 20.401], [6.701, 0.104, 21.069], [9.176, 1.044, 12.9], [6.351, 6.276, 17.388]]}, "run_times": ["melt and quench of 2 cells with the learned potential PET-MAD, 64 runs (166 atoms): 2,063 to 6,003 s each on 4 vCPUs (AMD EPYC, Intel Xeon).", "r²SCAN relaxation, 128 runs (166 atoms): 557 to 3,109 s each on 16 vCPUs (AMD EPYC, Intel Xeon).", "HSE06 single point, 4 runs (166 atoms): 847 to 1,569 s each on 16 vCPUs (AMD EPYC, Intel Xeon)."]}